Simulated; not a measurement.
{"formula": "RbNaSiS3", "space_group": "P-1", "property": "electric field gradients and quadrupole couplings", "method": {"name": "r²SCAN+rVV10", "program": "dft", "known_error": "In our tests on 74 crystals, 83 quadrupole couplings of various elements lay typically 10% from the measured ones, and within 25% four times in five, though small ones can be far off."}, "notes": ["The gradients are for atoms at rest. Vzz is the tensor's principal value of largest size. A coupling is the size of eQVzz/h, for the isotope's tabulated quadrupole moment Q (Stone, IAEA, INDC(NDS)-0833, 2021). A site's number counts its element's sites in the structure's order.", "The remaining notes are on the crystal's structure and ground state.", "The gap in r²SCAN+rVV10 is typically 20 to 30% too narrow, by our tests."], "caution": "Some of these results are doubtful; see the notes after them.", "values": {"sites": {"Rb": {"Vzz_1e21_V_per_m2": -2.4, "asymmetry": 0.41, "isotope": "87Rb", "quadrupole_coupling_size_MHz": 7.76, "highest_NQR_line_MHz": 3.99}, "Na": {"Vzz_1e21_V_per_m2": 0.29, "asymmetry": 0.9, "Vzz_axis": "at 58° to its shortest bond (to S)", "isotope": "23Na", "quadrupole_coupling_size_MHz": 0.742, "highest_NQR_line_MHz": 0.418}, "Si": {"Vzz_1e21_V_per_m2": -3.46, "asymmetry": 0.87}, "S1": {"Vzz_1e21_V_per_m2": 11.7, "asymmetry": 0.19, "isotope": "33S", "quadrupole_coupling_size_MHz": 19.5, "highest_NQR_line_MHz": 9.84}, "S2": {"Vzz_1e21_V_per_m2": -11.7, "asymmetry": 0.58, "isotope": "33S", "quadrupole_coupling_size_MHz": 19.7, "highest_NQR_line_MHz": 10.4}, "S3": {"Vzz_1e21_V_per_m2": 11.8, "asymmetry": 0.09, "isotope": "33S", "quadrupole_coupling_size_MHz": 19.9, "highest_NQR_line_MHz": 9.94}}}, "structure": {"cell": {"a": 6.681, "b": 7.021, "c": 7.487, "alpha": 79.95, "beta": 74.74, "gamma": 65.15}, "sites": [["Rb", "2i", 0.196, 0.4355, 0.1903], ["Na", "2i", 0.4326, 0.7908, 0.3885], ["Si", "2i", 0.1385, 0.9342, 0.8097], ["S", "2i", 0.1775, 0.1501, 0.592], ["S", "2i", 0.2207, 0.9824, 0.0615], ["S", "2i", 0.3013, 0.6206, 0.7483]], "relaxed_in": "r²SCAN+rVV10", "starting_structure": "a calculated one from the Open Quantum Materials Database"}, "ground_state": {"method": "r²SCAN+rVV10", "program": "dft", "energy_above_hull_meV_per_atom": 10, "magnetic_order": "none"}, "notes_on_the_results": {"notes": ["Where the asymmetry is near 1, Vzz's sign and axis say little."]}, "run_times": {"this_property": ["r²SCAN+rVV10 single point with electric field gradients (12 atoms, 140 k-points): 12 s on 16 vCPUs (Intel Xeon)."]}}